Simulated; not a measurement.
{"formula": "Ba3O", "space_group": "Cmme", "property": "magnetic moments under pressure", "method": {"name": "r²SCAN+rVV10, from cells of slightly less and more volume with the shape and atoms relaxed, at 0 K", "program": "dft", "known_error": "In our tests of r²SCAN on three strongly magnetic metals, the net moment's fall with pressure was within 12% of the measured one in two of them, but three times too small in YFe₂, and in 29 crystals whose d ln m/d ln V was 1 or more, another meta-GGA found no magnetic order in half, and typically differed by a factor of two in the rest."}, "notes": ["Those differ slightly, which adds to the error of any difference between the runs, and can by itself fail a check.", "The remaining notes are on the crystal's structure and ground state.", "r²SCAN+rVV10 can give a metal moments that are too large, or that the real one lacks, and can choose the wrong order."], "caution": "Some of these results are doubtful; see the notes after them.", "structure": {"cell": {"a": 6.363, "b": 20.355, "c": 6.657}, "sites": [["Ba", "4g", 0, 0.25, 0.2515], ["Ba", "8m", 0, 0.067, 0.7995], ["O", "4a", 0.25, 0, 0]], "relaxed_in": "r²SCAN+rVV10", "starting_structure": "a calculated one, made by putting other elements into a structure from the Materials Project or the Crystallography Open Database and relaxing it with the learned potential PET-OMat"}, "values": {"log_moment_slope_with_log_volume": -0.15, "hydrostatic_bulk_modulus_GPa": 9.0}, "ground_state": {"method": "r²SCAN+rVV10", "program": "dft", "energy_above_hull_meV_per_atom": 37, "magnetic_order": "ferromagnetic", "kind_of_order_is_decided_in_this_method": false}, "notes_on_the_results": {"notes": ["With 2% less and more volume (steps of 0.02 in ln V), and the shape and atoms relaxed, in the same magnetic order, the pressure changes by +0.18 and −0.18 GPa, which is a bulk modulus of 9.0 GPa. Each 1% of volume changes a by 0.14%, b by 0.32% and c by 0.54%.", "The integral of the spin density's size, which is 0.45 μB per atom, changes by +0.34% when squeezed and by −0.24% when stretched, so d ln m/d ln V is −0.15. The net moment doesn't change.", "Its elastic constants didn't settle whether the structure is mechanically stable, and these results are for it with its symmetry kept.", "The remaining notes are on the crystal's structure and ground state.", "The magnetic order is undecided, since a rougher run with opposed spins, which are slight within the atomic spheres, ended near or below parallel spins and wasn't followed up."]}, "run_times": {"this_property": ["r²SCAN+rVV10 relaxation in a fixed cell, 8 runs (8 atoms, 216 k-points, spin-polarised, 3 steps): 41 to 63 s each on 16 vCPUs (AMD EPYC), summing to 7.0 min.", "r²SCAN+rVV10 relaxation in a fixed cell, 8 runs (8 atoms, 216 k-points, spin-polarised): from 3.1 min (1 step) to 8.4 min (6 steps) on 16 vCPUs (AMD EPYC), summing to 44 min.", "Together these used 14 vCPU-hours."]}}